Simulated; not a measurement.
{"formula": "K2AuTlO", "space_group": "P2_1/m", "property": "band gap", "method": {"name": "HSE06, without phonons or spin–orbit coupling, but for the values that name the coupling", "program": "dft", "known_error": "In our tests on 27 semiconductors to which it gave under 1 eV, HSE06 missed the measured gap by 0.2 eV on average."}, "notes": ["HSE06's band edges were sought on its k-mesh, at points where the ground state's bands lie at or near their edges, and where its own levels pointed to a narrower gap. So a place that symmetry doesn't fix is usually taken from those bands, and is only rough.", "The change that spin–orbit coupling makes to the gap is from HSE06 made self-consistent with it.", "Coordinates of k are in the reciprocal axes of the conventional cell."], "values": {"band_gap_eV": 0.37, "gap_type": "indirect", "valence_top_at": "near k = (0.19, 0.06, −0.31)", "conduction_bottom_at": "near k = (0.05, 0.43, −0.01)", "least_direct_gap_eV": 1.01, "least_direct_gap_at": "Γ", "band_gap_with_spin_orbit_eV": 0.32, "least_direct_gap_with_spin_orbit_eV": 0.97}, "structure": {"cell": {"a": 8.119, "b": 4.126, "c": 8.432, "beta": 102.51}, "sites": [["K", "2e", 0.1311, 0.25, 0.4208], ["K", "2e", 0.2145, 0.25, 0.8648], ["Au", "2e", 0.6785, 0.25, 0.813], ["Tl", "2e", 0.5439, 0.25, 0.3619], ["O", "2e", 0.8073, 0.25, 0.3486]], "relaxed_in": "r²SCAN+rVV10", "starting_structure": "a calculated one from the Alexandria database"}, "ground_state": {"method": "r²SCAN+rVV10", "program": "dft", "energy_above_hull_meV_per_atom": 112, "band_gap_eV": 0.32, "band_gap_with_spin_orbit_eV": 0.27, "magnetic_order": "none"}, "run_times": {"this_property": ["HSE06 single point with band energies, 2 runs (10 atoms): 9 s (12 k-points, bands at 2 k-points) and 52 s (72 k-points, bands at 7 k-points) on 16 vCPUs.", "HSE06+SOC single point with band energies (10 atoms, 12 k-points, bands at 2 k-points): 70 s on 16 vCPUs (Intel Xeon).", "Together these used 35 vCPU-minutes."]}}